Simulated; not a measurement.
{"formula": "ScAl2CON", "space_group": "R-3m", "property": "phonon spectrum", "method": {"name": "harmonic phonons by finite displacements in r²SCAN", "program": "The DFT code for the forces and phonopy 4.13 for the interpolation, with our own scripts for the force constants and sums", "known_error": "In our tests of r²SCAN on insulators without moments, the highest optical frequency at Γ, without any longitudinal shift, was typically 1.3% from the measured one (91 crystals) and the entropy at 298 K 1.2% (62), with nine in ten within about 6 and 4%, but one soft polar mode was 30% too low."}, "notes": ["The force constants are from frozen waves at 8 distinct wavevectors, on a superlattice that is at least 12 Å across.", "The LO–TO splitting is from Born charges and ε∞ found by perturbation theory with r²SCAN.", "The optical frequencies at Γ are without the shift of the longitudinal modes.", "The sums over the modes are given whether or not the crystal survives to each temperature, and leave out anharmonicity and thermal expansion.", "An instability between the calculated wavevectors could be missed, as could a weak one to a uniform strain.", "The Debye temperature is that of a Debye spectrum with the same mean frequency, and can lie far from the usual one, which rests on the sound waves.", "The dispersion's lines are in the reciprocal axes of the conventional cell, and run from Γ up to the wave that doubles the primitive cell. A point with * is interpolated, which is least sure for the lowest branches, and can make a real mode imaginary. At ζ = 0 the longitudinal modes have their shift for that direction.", "Wavevectors q are in the reciprocal axes of the conventional cell."], "caution": "The crystal's structure or ground state is in some doubt; see the notes after the results.", "values": {"has_imaginary_modes": false, "highest_frequency_cm-1": 837, "optical_frequencies_at_gamma_cm-1": [116, 116, 146, 146, 160, 194, 194, 234, 249, 249, 259, 259, 351, 362, 362, 397, 428, 428, 436, 528, 633, 633, 654, 661, 661, 670, 670, 671, 671, 671, 724, 734, 772], "highest_longitudinal_frequency_at_gamma_cm-1": 833, "frequencies_at_zone_boundary_cm-1": {"q = (0, 0, 3/2)": [66, 66, 71, 71, 102, 107, 170, 170, 183, 183, 249, 249, 259, 259, 304, 304, 362, 362, 423, 428, 428, 479, 633, 633, 655, 657, 661, 661, 670, 670, 671, 671, 722, 735, 771, 776], "q = (0, 1/2, 1)": [106, 203, 206, 218, 261, 262, 274, 274, 290, 331, 333, 346, 349, 398, 405, 407, 443, 450, 470, 488, 507, 516, 564, 571, 585, 603, 625, 630, 637, 652, 661, 665, 706, 708, 745, 770], "q = (1/2, 0, 1/2)": [110, 204, 207, 216, 254, 268, 268, 281, 290, 329, 332, 332, 371, 392, 405, 407, 436, 459, 465, 486, 504, 528, 558, 572, 584, 604, 627, 628, 637, 652, 661, 665, 707, 708, 745, 770]}, "dispersion_cm-1": {"(ζ, 0, 0)": {"ζ = 0": [0, 0, 0, 116, 116, 146, 146, 160, 194, 202, 234, 249, 249, 259, 269, 351, 362, 397, 406, 428, 428, 436, 528, 633, 654, 656, 661, 661, 670, 671, 671, 671, 724, 734, 772, 833], "ζ = 3/4": [113, 161, 171, 175, 213, 224, 234, 252, 280, 290, 304, 309, 329, 335, 378, 378, 390, 396, 408, 421, 425, 481, 530, 549, 590, 640, 645, 649, 657, 666, 667, 687, 728, 753, 789, 813], "ζ = 3/2": [106, 203, 206, 218, 261, 262, 274, 274, 290, 331, 333, 346, 349, 398, 405, 407, 443, 450, 470, 488, 507, 516, 564, 571, 585, 603, 625, 630, 637, 652, 661, 665, 706, 708, 745, 770]}, "(ζ, ζ, 0)": {"ζ = 0": [0, 0, 0, 116, 116, 146, 146, 160, 194, 202, 234, 249, 249, 259, 269, 351, 362, 397, 406, 428, 428, 436, 528, 633, 654, 656, 661, 661, 670, 671, 671, 671, 724, 734, 772, 833], "ζ = 1/3*": [72, 205, 234, 234, 290, 291, 320, 351, 355, 355, 364, 366, 396, 400, 408, 447, 448, 455, 456, 481, 495, 499, 520, 530, 578, 578, 600, 613, 669, 669, 699, 702, 709, 709, 735, 770], "ζ = 1/2": [106, 203, 206, 218, 261, 262, 274, 274, 290, 331, 333, 346, 349, 398, 405, 407, 443, 450, 470, 488, 507, 516, 564, 571, 585, 603, 625, 630, 637, 652, 661, 665, 706, 708, 745, 770]}, "(0, 0, ζ)": {"ζ = 0": [0, 0, 0, 116, 116, 146, 146, 185, 194, 194, 234, 249, 249, 259, 259, 362, 362, 366, 397, 428, 428, 484, 633, 633, 654, 658, 661, 661, 670, 670, 671, 671, 724, 734, 772, 775], "ζ = 3/4*": [35, 35, 53, 99, 99, 154, 159, 159, 190, 190, 249, 249, 259, 259, 263, 343, 362, 362, 413, 428, 428, 482, 633, 633, 654, 658, 661, 661, 670, 670, 671, 671, 723, 734, 772, 776], "ζ = 3/2": [66, 66, 71, 71, 102, 107, 170, 170, 183, 183, 249, 249, 259, 259, 304, 304, 362, 362, 423, 428, 428, 479, 633, 633, 655, 657, 661, 661, 670, 670, 671, 671, 722, 735, 771, 776]}}, "density_of_states": {"bin_width_cm-1": 50, "percent_of_modes": [0, 1, 3, 4, 8, 9, 9, 9, 10, 7, 5, 5, 7, 12, 6, 4, 1]}, "mean_frequency_cm-1": 455, "mean_frequency_by_element_cm-1": {"Sc": 268, "Al": 405, "C": 599, "O": 462, "N": 589}, "debye_temperature_of_the_mean_frequency_K": 873, "widest_gap_cm-1": 0, "zero_point_energy_meV_per_atom": 84.6, "vibrational_free_energy_meV_per_atom": {"50 K": 85, "100 K": 84, "200 K": 80, "298 K": 69, "600 K": 6, "1000 K": -132}, "vibrational_entropy_J_per_K_mol_atoms": {"50 K": 0.3, "100 K": 1.8, "200 K": 7.1, "298 K": 12.9, "600 K": 26.8, "1000 K": 38.7}, "isochoric_heat_capacity_J_per_K_mol_atoms": {"50 K": 0.9, "100 K": 4.2, "200 K": 11.8, "298 K": 16.8, "600 K": 22.3, "1000 K": 23.9}, "isochoric_specific_heat_at_298_K_J_per_g_K": 0.715, "mean_on_site_force_constant_N_per_m": {"Sc": 229, "Al": 300, "C": 273, "O": 220, "N": 309}, "rms_displacement_along_one_axis_at_298_K_Å": {"Sc": 0.068, "Al": 0.058, "C": 0.063, "O": 0.068, "N": 0.061}, "rms_displacement_along_one_axis_at_0_K_Å": {"Sc": 0.042, "Al": 0.043, "C": 0.052, "O": 0.051, "N": 0.049}, "rms_displacement_by_axis_at_298_K_Å": {"Sc": {"c": 0.088, "perpendicular to c": 0.056}, "Al": {"c": 0.061, "perpendicular to c": 0.057}, "C": {"c": 0.072, "perpendicular to c": 0.057}, "O": {"c": 0.062, "perpendicular to c": 0.071}, "N": {"c": 0.064, "perpendicular to c": 0.059}}}, "structure": {"cell": {"a": 3.226, "c": 44.404}, "sites": [["Sc", "3a", 0, 0, 0], ["Sc", "3b", 0, 0, 0.5], ["Al", "6c", 0, 0, 0.1172], ["Al", "6c", 0, 0, 0.2686], ["C", "6c", 0, 0, 0.1996], ["O", "6c", 0, 0, 0.3104], ["N", "6c", 0, 0, 0.0734]], "relaxed_in": "r²SCAN", "starting_structure": "a calculated one from the Materials Cloud three-dimensional crystals database, as copied in the data set Massive Atomic Diversity"}, "ground_state": {"method": "r²SCAN", "program": "dft", "energy_above_hull_meV_per_atom": 24, "magnetic_order": "none"}, "notes_on_the_results": {"notes": ["The zone's boundary is listed only where a wave doubles the cell. The softest mode there has 45% of its kinetic energy on Al, 33% on Sc and 14% on C, and moves the atoms mostly perpendicular to c. Sc moves furthest.", "The spectrum has no gap wider than 6 cm⁻¹.", "The remaining notes are on the crystal's structure and ground state.", "In r²SCAN, a gap as narrow as this crystal's is often half the real one, or less."]}, "run_times": {"this_property": ["r²SCAN single point (12 atoms, 512 k-points): 12 s on 4 vCPUs (AMD EPYC).", "r²SCAN single point, 89 runs: from 11 s (12 atoms, 512 k-points) to 1.8 min (48 atoms, 128 k-points) on 16 vCPUs (AMD EPYC), summing to 70 min.", "r²SCAN DFPT permittivity and Born charges with their ground state (12 atoms, 200 k-points, 675-point k-mesh for the density and further k-points of its own for the field's response): 39 s on 16 vCPUs (AMD EPYC).", "phonopy, phonon spectrum and thermal properties from given force constants (12 atoms): 6 s on 4 vCPUs (AMD EPYC).", "phonopy, phonon density of states from given force constants (12 atoms): 4 s on 4 vCPUs (AMD EPYC).", "phonopy, phonon dispersion from given force constants (12 atoms): 2 s on 4 vCPUs (AMD EPYC).", "Together these used 19 vCPU-hours."]}}